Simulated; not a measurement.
{"formula": "Ba2Nb15O32", "space_group": "R-3", "property": "vacancy", "of": {"defect": "Nb vacancy", "site": ["Nb", "18f", 0.0233, 0.2167, 0.533], "charge": 0}, "method": {"name": "r²SCAN supercell, relaxed in a fixed cell", "program": "dft", "known_error": "In 25 pure metals the vacancy's energy was 0.3 eV from the measured one on average and up to 1.1 eV off; no alloy or metallic compound was checked, and of magnetic compounds only two oxides, whose O vacancies were 0.3 and 0.9 eV too high."}, "notes": ["It is in a ferromagnetic supercell of 147 atoms that repeats every 12.7 Å.", "In the compound the chemical potential of Nb is at most its element's, and wherever it is lower, the vacancy costs less by as much.", "An element's sites are numbered in the order in which the structure lists them.", "The remaining notes are on the crystal's structure and ground state.", "Without a U, r²SCAN can turn an insulating oxide or halide with moments into a metal.", "r²SCAN can give a metal moments that are too large, or that the real one lacks, and can choose the wrong order."], "caution": "Some of these results are doubtful; see the notes after them.", "structure": {"cell": {"a": 7.804, "c": 35.6}, "sites": [["Ba", "6c", 0, 0, 0.3617], ["Nb", "3a", 0, 0, 0], ["Nb", "6c", 0, 0, 0.1393], ["Nb", "18f", 0.0233, 0.2167, 0.533], ["Nb", "18f", 0.0685, 0.4786, 0.4003], ["O", "6c", 0, 0, 0.238], ["O", "18f", 0.014, 0.2175, 0.0321], ["O", "18f", 0.031, 0.2328, 0.4316], ["O", "18f", 0.0577, 0.2344, 0.2934], ["O", "18f", 0.0622, 0.2353, 0.8959], ["O", "18f", 0.0705, 0.2396, 0.1668]], "relaxed_in": "r²SCAN", "starting_structure": "a calculated one from the Materials Project"}, "values": {"formation_energy_with_its_atom_put_in_its_element_eV": 3.15, "the_same_with_no_atom_moved_eV": 6.0, "element_as": "bcc Nb (space group Im-3m)", "change_of_net_moment_muB": null}, "ground_state": {"method": "r²SCAN", "program": "dft", "energy_above_hull_meV_per_atom": 0, "magnetic_order": "ferromagnetic"}, "notes_on_the_results": {"notes": ["Of the sites that DFT relaxed, the cheapest is Nb3.", "Relaxing moves the nearest atoms: 5 O by 0.05 to 0.27 Å outwards.", "It changes the crystal's net moment by −1.82 μB. The supercell loses most of its net moment, so a lone defect's effect on the moment may be very different.", "A learned potential (PET-OMat) gave DFT its first guesses, and found no other low minimum by pushing the atoms around this vacancy. Also relaxed: Nb4 from its first guess, 0.93 eV higher (its largest move is O's 0.38 Å); Nb4 from the undistorted crystal, 0.96 eV higher (its largest move is O's 0.42 Å). That comparison is only on the relaxation's coarser k-points. Further sites were relaxed only with that potential, which puts Nb1 and Nb2 higher, though it can misrank them.", "The remaining notes are on the crystal's structure and ground state.", "The ground state's Fermi level lies less than 0.1 eV above a gap of about 1.1 eV, with 1 electron between them for every 49 atoms."]}, "run_times": {"this_property": ["Choice of a supercell: 2 s on 16 vCPUs (AMD EPYC).", "The learned potential PET-OMat, relaxations of a supercell with a vacancy (146 atoms, 4 defect positions): 5.2 min on 16 vCPUs (AMD EPYC).", "r²SCAN relaxation in a fixed cell, 6 runs (8 k-points, spin-polarised): from 9.1 min (147 atoms, 10 steps) to 26 min (146 atoms, 21 steps) on 16 vCPUs (AMD EPYC), summing to 91 min.", "r²SCAN single point, 4 runs: from 45 s (49 atoms, 24 k-points, spin-polarised) to 5.7 min (49 atoms, 300 k-points, spin-polarised) on 16 vCPUs (AMD EPYC), summing to 12 min.", "r²SCAN single point (146 atoms, 100 k-points): 10 min on 32 vCPUs (AMD EPYC).", "Together these used 34 vCPU-hours.", "Its runs, timed or not, include those on the perfect crystal, but not any shared ones behind its element's energy."]}}